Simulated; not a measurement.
{"formula": "Hf3Zr3AlSb2", "space_group": "P-62m", "property": "electric field gradients and quadrupole couplings", "method": {"name": "r²SCAN", "program": "dft", "known_error": "In our tests on 74 crystals, 83 quadrupole couplings of various elements lay typically 10% from the measured ones, and within 25% four times in five, though small ones can be far off."}, "notes": ["The gradients are for atoms at rest. Vzz is the tensor's principal value of largest size. A coupling is the size of eQVzz/h, for the isotope's tabulated quadrupole moment Q (Stone, IAEA, INDC(NDS)-0833, 2021).", "Spin–orbit coupling is left out, which can move the gradients at and beside Hf and Sb. In our tests it moved some heavy elements' by next to nothing, and Bi's in Bi₂Se₃ by over half."], "caution": "Some of these results are doubtful; see the notes after them.", "structure": {"cell": {"a": 7.59, "c": 3.94}, "sites": [["Hf", "3f", 0.3985, 0, 0], ["Zr", "3g", 0.7542, 0, 0.5], ["Al", "1a", 0, 0, 0], ["Sb", "2d", "1/3", "2/3", 0.5]], "relaxed_in": "r²SCAN", "starting_structure": "a calculated one from the Open Quantum Materials Database"}, "values": {"sites": {"Hf": {"Vzz_1e21_V_per_m2": -18.7, "asymmetry": 0.56, "isotope": "177Hf", "quadrupole_coupling_size_MHz": 1526, "highest_NQR_line_MHz": 316}, "Zr": {"Vzz_1e21_V_per_m2": -1.91, "asymmetry": 0.12, "isotope": "91Zr", "quadrupole_coupling_size_MHz": 8.15, "highest_NQR_line_MHz": 2.44}, "Al": {"Vzz_1e21_V_per_m2": -2.22, "asymmetry": 0.0, "isotope": "27Al", "quadrupole_coupling_size_MHz": 7.86, "highest_NQR_line_MHz": 2.36}, "Sb": {"Vzz_1e21_V_per_m2": 4.45, "asymmetry": 0.0, "Vzz_axis": "along c", "isotope": "121Sb", "quadrupole_coupling_size_MHz": 58.4, "highest_NQR_line_MHz": 17.5}}}, "ground_state": {"method": "r²SCAN", "program": "dft", "energy_above_hull_meV_per_atom": 95, "magnetic_order": "none"}, "notes_on_the_results": {"notes": ["By Löwdin's projections, Sb's p orbital along the axis of Vzz holds 1.24 electrons, and the two across it 1.26 each on average. These counts move charge from anions to cations, so they compare only between sites with like neighbours, and to about 0.03 electron. In our tests an imbalance of under 0.2 electron followed the gradient poorly.", "At Hf, Zr and Al, a coarser mesh of k-points may change the gradient by up to a quarter, or by 0.04 × 10²¹ V/m² where it is small.", "The remaining notes are on the crystal's structure and ground state.", "The crystal lies 95 meV per atom above another structure of this formula, one from OQMD in space group P-62m too but with its atoms arranged differently."]}, "run_times": {"this_property": ["r²SCAN single point with electric field gradients (9 atoms, 2,541 k-points): 31 s on 16 vCPUs (Intel Xeon).", "r²SCAN single point with electric field gradients (9 atoms, 1,296 k-points): 37 s on 4 vCPUs (AMD EPYC).", "r²SCAN single point (9 atoms, 637 k-points): 25 s on 4 vCPUs (AMD EPYC).", "Together these used 12 vCPU-minutes."]}}